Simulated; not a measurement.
{"formula": "TlBr", "space_group": "Pm-3m", "property": "relaxed structure and ground state", "method": {"name": "r²SCAN+D3", "program": "dft", "in_general": "The crystal is relaxed with density functional theory in a plane-wave PAW code, using r²SCAN+D3, with spin. That is r²SCAN, a meta-GGA functional, with the D3(BJ) correction for dispersion forces. DFT starts from a learned potential's guess (PET-MAD or PET-OMat) where that lies near the starting structure, and from the starting structure too where the guess goes far. A few collinear magnetic orders are tried wherever a moment survives, and the relaxation keeps the starting symmetry unless such an order lowers it. All this is at 0 K, for perfectly ordered crystals, without zero-point energy, spin–orbit coupling or a Hubbard U. D3 adds an attraction between pairs of atoms, whose strength goes by their elements and their numbers of neighbours. It is used with Becke–Johnson damping and without its three-body term. D4 has one, but its pair terms differ too, since they depend on charges and have other fitted numbers. In the binding between layers, chains or molecules, that difference outweighed the triples in about half of 38 crystals that we compared. For some elements the pairs' strength can change abruptly with the number of neighbours, which put steps of up to 75 meV per atom in the energies of their measured crystals as we scaled the cells. Such steps turned up with Cr, Mn, Fe, Co, Ni, Ge, Mo, Tc, Ru, Pd, In, Sn, W, Re, Tl and Pb, though seldom with some of them.", "caveats": ["Spin–orbit coupling, which is left out, may narrow this gap. In our tests on 202 insulators with thallium, pooled over methods from PBE and r²SCAN to hybrids and G₀W₀, it took 0.15 eV off the gap in the median, and up to 1.0."]}, "notes": ["The dispersion term of r²SCAN+D3 can change abruptly with an atom's number of neighbours. As we scaled measured crystals' cells, this put steps of up to 6 meV per atom in the energies of some with Tl. We didn't check this crystal or its elements' references for such a step. One could make its cell and energy wrong."], "values": {"volume_Å3_per_atom": 31.11, "density_g_per_cm3": 7.59, "formation_energy_eV_per_atom": -0.966, "band_gap_eV": 2.26, "least_direct_gap_eV": 2.26, "magnetic_order": "none"}, "structure": {"cell": {"a": 3.962}, "sites": [["Tl", "1a", 0, 0, 0], ["Br", "1b", 0.5, 0.5, 0.5]], "relaxed_in": "r²SCAN+D3", "starting_structure": "a measured one from the Crystallography Open Database", "before_relaxation": {"space_group": "Pm-3m", "cell": {"a": 3.98}, "sites": [["Tl", "1a", 0, 0, 0], ["Br", "1b", 0.5, 0.5, 0.5]]}}, "measured": ["Measured at an unlisted temperature: a = 3.980 Å (Wyckoff, Crystal Structures, volume 1, 1963; COD 9008825). The relaxed volume is 1.4% smaller."], "notes_on_the_results": {"notes": ["Relaxed TlBr: space group Pm-3m, 2 atoms in the primitive cell, 31.11 Å³ per atom, 7.59 g/cm³", "Neighbours: Tl has 8 Br at 3.43 Å [TlBr₈ cube]. Br has 8 Tl at 3.43 Å. The shortest Tl–Tl distance is 3.96 Å.", "Formation energy: −0.966 eV per atom, from hcp Tl (space group P6_3/mmc) and solid Br₂ (space group Cmce).", "Magnetism: no moments survive from a start with parallel spins.", "Band gap (r²SCAN+D3): 2.26 eV, direct, at X. Spin–orbit coupling, which is left out, may narrow this gap. In our tests on 202 insulators with thallium, pooled over methods from PBE and r²SCAN to hybrids and G₀W₀, it took 0.15 eV off the gap in the median, and up to 1.0."]}, "run_times": {"this_calculation": ["r²SCAN+D3 single point (2 atoms, 128 k-points, spin-polarised): 2 s on 4 vCPUs (Intel Xeon).", "r²SCAN+D3 relaxation, 2 runs (2 atoms): 4 s (128 k-points, 6 steps) and 4 s (686 k-points, 4 steps) on 4 vCPUs (Intel Xeon).", "r²SCAN+D3 single point with band energies, 2 runs (2 atoms, 128 k-points): 1 s (bands at 6 k-points) and 2 s (bands at 45 k-points) on 4 vCPUs (Intel Xeon).", "s-dftd3, D3 dispersion energies at several volumes (2 atoms): 1 s on 4 vCPUs (AMD EPYC).", "Together these used 56 vCPU-seconds."]}}